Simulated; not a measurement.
{"formula": "Ba2V3HP6O22", "space_group": "P-1", "property": "magnetic ground state among collinear orders", "method": {"name": "r²SCAN+U (U = 1 eV on V)", "program": "dft", "known_error": "On oxides and halides with a U in our tests, it told rightly whether a magnet has a net moment or is an antiferromagnet in 158 of 184, missed measured ordered moments by 0.3 μB on average, and gave an order to 10 of 11 that really have none. Its competing phases and elements may have used one too. Put on one zero, their energies agreed within 0.13 meV per atom in nine of ten, but about one magnetic run in fifty ended in another state."}, "notes": ["The moments are spins alone, and a site's is that within a sphere whose radius is about 0.4 of its atom's shortest bond.", "A label such as V1 counts that element's sites, in the structure's order.", "In our tests on oxides, the gap in r²SCAN with a U missed measured ones by 0.5 eV on average, and was about as often too wide as too narrow."], "caution": "Some of these results are doubtful; see the notes after them.", "structure": {"cell": {"a": 4.846, "b": 7.946, "c": 11.333, "alpha": 88.58, "beta": 89.42, "gamma": 87.16}, "sites": [["Ba", "2i", 0.2688, 0.9942, 0.3229], ["V", "1a", 0, 0, 0], ["V", "2i", 0.2815, 0.5051, 0.297], ["H", "1h", 0.5, 0.5, 0.5], ["P", "2i", 0.1813, 0.7052, 0.5507], ["P", "2i", 0.234, 0.3031, 0.8424], ["P", "2i", 0.4747, 0.2427, 0.0746], ["O", "2i", 0.0134, 0.436, 0.8102], ["O", "2i", 0.0799, 0.3194, 0.3743], ["O", "2i", 0.1349, 0.1235, 0.8465], ["O", "2i", 0.1313, 0.6811, 0.4188], ["O", "2i", 0.2319, 0.7981, 0.9652], ["O", "2i", 0.2718, 0.8838, 0.5702], ["O", "2i", 0.3067, 0.0845, 0.0922], ["O", "2i", 0.3247, 0.3532, 0.9718], ["O", "2i", 0.4095, 0.5659, 0.5863], ["O", "2i", 0.4628, 0.3403, 0.1862], ["O", "2i", 0.4901, 0.307, 0.7619]], "relaxed_in": "r²SCAN+U (U = 1 eV on V)", "starting_structure": "a calculated one from the Materials Project"}, "values": {"magnetic_order": "ferromagnetic", "kind_of_order_is_decided_in_this_method": false, "net_moment_μB_per_formula_unit": 6.0, "magnetisation_T": 0.16, "site_moments_μB": {"V1": 1.54, "V2": 1.52}, "list_of_orders": [{"order": "parallel spins", "energy_meV_per_magnetic_atom": 0}, {"order": "spins opposed in none of the V1–V1 pairs at 4.85 Å, all of the V2–V2 pairs at 5.08 Å, none of the V1–V2 pairs at 5.25 Å and none at 5.53 Å", "energy_meV_per_magnetic_atom": 0.1}, {"order": "spins opposed in none of the V1–V1 pairs at 4.85 Å, none of the V2–V2 pairs at 5.08 Å, all of the V1–V2 pairs at 5.25 Å and none at 5.53 Å", "energy_meV_per_magnetic_atom": 0.7}, {"order": "spins opposed in all of the V1–V1 pairs at 4.85 Å, none of the V2–V2 pairs at 5.08 Å, none of the V1–V2 pairs at 5.25 Å and none at 5.53 Å", "energy_meV_per_magnetic_atom": 0.8}]}, "ground_state": {"method": "r²SCAN+U", "program": "dft", "energy_above_hull_meV_per_atom": 0}, "notes_on_the_results": {"notes": ["By their coarse meshes of k-points, the list's energies can be several meV off.", "The lowest orders that were compared lie within 1 meV per magnetic atom of each other, so in this method the crystal would order only below about 10 K, if at all, unless other pairs of spins couple more strongly.", "The magnetic order is undecided, since the lowest states are too close to rank with confidence. One of them has opposed spins and no net moment, and the values are for another.", "This is the lowest state found from 19 collinear starts. The list's distances and energies, per V, are from rougher runs with fewer k-points, on the structure relaxed from parallel spins. With the full k-points, and relaxed only where that promised a gain, the best other state lies 0.1 meV per V higher. In the rougher runs, an opposed order at +1.3 meV per V has a gap in r²SCAN+U that is 0.13 eV wider than parallel spins'. The list leaves out further states, from +0.7 up.", "The electrons with a U may settle in several states, and this is the lowest that a search found in this cell."]}}